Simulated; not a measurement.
{"formula": "Hf3SnN2", "space_group": "P6_3/mmc", "property": "Mössbauer parameters", "of": {"nucleus": "119Sn"}, "method": {"name": "r²SCAN", "program": "dft", "known_error": "In our tests its isomer shifts missed 27 measured ones by 0.12 mm/s on average, and its splittings were typically a quarter off, and too large for tin(II)."}, "notes": ["The parameters are for atoms at rest. Velocities are for the γ ray of 23.87 keV. The splitting has the sign of eQVzz, for the excited level's tabulated quadrupole moment Q of −132 mb (Stone, IAEA, INDC(NDS)-0833, 2021).", "The isomer shift is against CaSnO₃ or SnO₂, from the density at the nucleus by a straight line that is fitted to the measured shifts of 27 sites. How well it ranks similar crystals hasn't been tested.", "Spin–orbit coupling is left out, which can move the gradients at and beside Hf and Sn. In our tests it moved some heavy elements' by next to nothing, and Bi's in Bi₂Se₃ by over half."], "values": {"sites": {"Sn": {"isomer_shift_mm_per_s": 1.95, "quadrupole_splitting_mm_per_s": 2.1, "Vzz_1e21_V_per_m2": -25.4, "asymmetry": 0, "Vzz_axis": "along c"}}}, "structure": {"cell": {"a": 3.194, "c": 20.171}, "sites": [["Hf", "2a", 0, 0, 0], ["Hf", "4f", "1/3", "2/3", 0.1307], ["Sn", "2b", 0, 0, 0.25], ["N", "4f", "1/3", "2/3", 0.5629]], "relaxed_in": "r²SCAN", "starting_structure": "a calculated one from the Open Quantum Materials Database"}, "ground_state": {"method": "r²SCAN", "program": "dft", "energy_above_hull_meV_per_atom": 52, "magnetic_order": "none"}, "notes_on_the_results": {"notes": ["By Löwdin's projections, Sn's valence shell holds 1.34 s and 2.77 p electrons, of which the p orbital along the axis of Vzz holds 1.16 electrons, and the two across it 0.81 each on average. These counts move charge from anions to cations, so they compare only between sites with like neighbours, and to about 0.03 electron. In our tests such counts followed large changes of a gradient, but not always those of about 10%. In a few test crystals an s electron was worth about +3.6 mm/s of shift, and a p electron −0.4."]}, "run_times": {"this_property": ["r²SCAN single point with electric field gradients (12 atoms, 1,600 k-points): 14 s on 16 vCPUs (AMD EPYC).", "r²SCAN single point with electric field gradients (12 atoms, 768 k-points): 30 s on 4 vCPUs (Intel Xeon).", "r²SCAN single point (12 atoms, 768 k-points): 43 s on 4 vCPUs (Intel Xeon).", "Together these used 8.6 vCPU-minutes."]}}